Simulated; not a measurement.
{"formula": "RbTlS3", "space_group": "P2_1", "property": "effective masses", "method": {"name": "r²SCAN+rVV10 without spin–orbit coupling or phonons, as the bare bands' conductivity masses, averaged over each edge's carriers at 300 K", "program": "The DFT code and BoltzTraP2 26.3.1", "known_error": "In our tests against HSE06 with spin–orbit coupling, r²SCAN's mean masses were 8% off for the electrons of 12 semiconductors and 13% off for the holes of nine, which were mostly too light."}, "notes": ["A carrier's mass is the harmonic mean over directions.", "The distance to the next band is the least at one k-point, among the states within 0.1 eV of the edge.", "Spin–orbit coupling on its heavy atoms can change the masses markedly.", "Coordinates of k are in the reciprocal axes of the conventional cell.", "The remaining notes are on the crystal's structure and ground state.", "The gap in r²SCAN+rVV10 is typically 20 to 30% too narrow, by our tests."], "values": {"electron_mass_mₑ": 0.95, "electron_masses_by_direction_mₑ": {"along b": 0.66, "at 5° from the normal to the ab plane": 0.74, "at 5° from a": 3.5}, "electron_density_of_states_mass_mₑ": 1.7, "effective_density_of_conduction_states_at_300_K_per_cm3": 5.5e+19, "conduction_bottom_at": "near k = (0.23, 0, 0.01)", "distance_to_the_next_conduction_band_eV": 0.71, "hole_mass_mₑ": 1.4, "hole_masses_by_direction_mₑ": {"along a": 0.6, "along b": 4.2, "normal to the ab plane": 4.7}, "hole_density_of_states_mass_mₑ": 3.5, "effective_density_of_valence_states_at_300_K_per_cm3": 1.7e+20, "valence_top_at": "near k = (0.5, 0.2, 0)", "distance_to_the_next_valence_band_eV": 0.0}, "structure": {"cell": {"a": 5.172, "b": 7.063, "c": 8.259, "beta": 97.05}, "sites": [["Rb", "2a", 0.2355, 0, 0.3876], ["Tl", "2a", 0.4836, 0.0642, 0.8915], ["S", "2a", 0.0999, 0.8517, 0.7641], ["S", "2a", 0.2022, 0.521, 0.3353], ["S", "2a", 0.315, 0.3982, 0.8562]], "relaxed_in": "r²SCAN+rVV10", "starting_structure": "a calculated one from the Alexandria database"}, "ground_state": {"method": "r²SCAN+rVV10", "program": "dft", "energy_above_hull_meV_per_atom": 63, "magnetic_order": "none"}, "run_times": {"this_property": ["r²SCAN+rVV10 single point with band energies, 5 runs (10 atoms, 36 k-points): from 16 s (bands at 57 k-points) to 40 s (bands at 320 k-points) on 16 vCPUs (Intel Xeon), summing to 2.4 min.", "r²SCAN+rVV10 single point with band energies, 2 runs (10 atoms, 36 k-points): 13 s (bands at 1 k-point) and 24 s (bands at 37 k-points) on 4 vCPUs (Intel Xeon).", "BoltzTraP2, band interpolation and Boltzmann transport (10 atoms, 4 bands, 591 irreducible k-points): 24 s on 4 vCPUs (Intel Xeon).", "Together these used 42 vCPU-minutes."]}}